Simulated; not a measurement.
{"material": "amorphous SiO₂/largely crystalline HfO₂ with an oxide layer of 50% La and 50% Zr", "family": "dipole layers between amorphous silica and largely crystalline hafnia", "design": {"dopant": "Zr", "codopant": "La", "share": 50}, "added_cations_1e14_per_cm2": {"La": 3.63, "Zr": 3.63}, "method": "Learned potentials made this structure. NEP89 quenched the two films, and PET-MAD relaxed them, and then, with every mass set to 25 u, melted the middle of the stack at 5000 K, held it at 3200 K for 4.5 ps, cooled it to 1400 K in 9 ps and then to 100 K, and relaxed it. r²SCAN at 500 eV (PAW, Γ point, dipole correction) then relaxed it for up to 12 steps, towards 0.12 eV/Å. Atoms tagged 0 stayed where the potentials put them, and those tagged 2 moved as one body. The undoped stacks' and crystalline oxides' values were calculated beforehand in the DFT code, with the same PAW files. A threshold shift is the vacuum step of a blank, which is the same stack with a layer of HfO₂, less this stack's.", "check_against_measurements": "This method missed its check: for six elements, differences between mean shifts were 0.32 V off, where 0.25 was allowed and predicting no change gives 0.44. That supports a large change's direction, and not its size. The other quantities are unchecked. No measured shift was compared for Zr.", "limits": "There is no silicon channel, gate metal or fixed charge, and the layer was put at the interface by hand. The potentials have no explicit long-range electrostatics. PET-MAD's energies favour large dipoles more than r²SCAN's do, so it probably exaggerates differences between layers. The slab's free faces can set its gap. The melt's height is fixed by an assumed volume for each oxide, which the added thickness mostly repeats.", "note": "This is one small glass. Its step scatters from glass to glass by 0.6 to 1.2 V, depending on the layer, so only the mean of many is a prediction. A state's shares are as the DFT code divides it among the atoms, and another division would give other shares.", "zero_of_the_shifts": "The blank only adds HfO₂ to HfO₂, which should shift nothing, yet its vacuum step lies 0.26 ± 0.05 V from that of the stack with no layer, for an unknown cause. So the zero of these shifts is unsure by about that much, and those from the blank were mostly more negative than the measured ones.", "threshold_shift_of_all_cells_V": {"mean": -0.437, "standard_error": 0.067, "cells": 128, "mean_from_the_stack_with_no_layer": -0.173}, "r2SCAN": {"vacuum_step_hafnia_less_silica_eV": 1.162, "slab_gap_eV": 1.837, "highest_filled_state_shares": {"O": 0.95, "Si": 0.0, "Hf": 0.04, "Zr": 0.0, "La": 0.0}, "lowest_empty_state_shares": {"O": 0.49, "Si": 0.5, "Hf": 0.0, "Zr": 0.0, "La": 0.0}, "threshold_shift_V": -2.682, "largest_force_left_eV_per_angstrom": 0.191, "dopants": {"La": {"effective_coordination_number": 4.48, "oxygen_bond_angstrom": 2.383, "share_of_its_oxygens_on_Si": 0.37, "share_of_its_oxygens_on_Hf": 0.74}, "Zr": {"effective_coordination_number": 4.88, "oxygen_bond_angstrom": 2.046, "share_of_its_oxygens_on_Si": 0.16, "share_of_its_oxygens_on_Hf": 0.74}}, "Si_O_Si_bridges": 41, "oxygens_on_one_Si": 13, "O_O_bonds": 0}, "structure_from_the_learned_potentials": {"cell_angstrom": [10.5, 10.5, 30.0], "elements": "O Si O Si O O O Si O O Si Si O O Si Si O Si O Si O O O O O O Si O O Si Si O Si O O O O O O O O O Si O Si Si Si Si O O O O O O O O Si Si O O O O Si Si O O Si O O O O Si O O Hf O Hf O O O O O O O Hf Hf O Hf O O O O O O O O O O O Hf O Hf O O O Hf Hf O Hf O Hf O O O O Hf O O O O O Hf Hf Hf O Hf O Hf O O O O O Hf Hf O Hf Hf Hf O Hf O Hf O O O Zr O O O O O O La La La Zr O La O O Zr O Zr O O", "tags": "1001101011100111000101100011100111001000000110010111100010001011001111101211211111111112221221112222222121112221222121212221111122212112222111221111111111111111111111", "positions_angstrom": [[7.496, 5.203, 20.197], [8.084, 5.656, 6.91], [2.458, 1.23, 8.107], [1.428, 0.686, 12.509], [4.188, 6.373, 10.284], [4.621, 7.228, 5.815], [2.29, 3.042, 10.174], [8.967, 0.831, 7.495], [5.037, 9.573, 13.585], [6.629, 8.655, 11.06], [2.698, 3.375, 11.716], [7.81, 8.662, 7.112], [7.625, 8.585, 8.745], [8.376, 6.802, 10.831], [3.378, 7.231, 11.461], [6.253, 8.885, 9.55], [8.011, 5.58, 8.539], [2.859, 3.557, 6.077], [8.404, 7.239, 6.583], [9.396, 4.235, 12.344], [5.014, 1.647, 7.553], [8.149, 8.203, 13.083], [0.278, 0.503, 13.657], [6.356, 9.006, 6.48], [0.539, 3.223, 8.275], [4.599, 8.04, 8.279], [5.295, 2.011, 11.524], [9.538, 4.504, 10.713], [0.634, 7.865, 13.845], [5.016, 5.669, 6.229], [3.93, 6.607, 8.705], [6.201, 2.073, 12.855], [1.218, 7.385, 9.526], [2.237, 4.764, 12.279], [9.648, 1.973, 6.546], [4.716, 5.544, 7.807], [0.769, 0.481, 11.033], [10.43, 6.488, 9.263], [6.643, 5.344, 6.145], [5.637, 10.237, 9.068], [2.336, 6.854, 8.463], [2.965, 3.714, 7.689], [6.07, 1.26, 8.7], [8.277, 0.467, 13.847], [4.055, 9.853, 12.357], [10.417, 3.417, 6.756], [4.815, 8.59, 6.749], [8.201, 8.242, 11.506], [9.85, 0.458, 8.789], [9.267, 9.301, 10.861], [10.32, 5.075, 13.372], [2.084, 2.149, 12.594], [1.799, 7.174, 11.019], [3.967, 4.629, 5.482], [7.546, 1.38, 8.053], [0.984, 8.976, 9.354], [5.989, 4.059, 16.572], [3.644, 0.997, 6.964], [3.87, 9.921, 6.534], [9.304, 4.615, 6.526], [4.328, 3.29, 11.688], [1.226, 3.705, 5.774], [9.074, 5.777, 9.813], [9.464, 1.54, 13.862], [8.76, 9.914, 6.707], [3.258, 1.998, 5.718], [10.443, 10.058, 10.006], [4.46, 0.649, 11.481], [6.045, 2.106, 10.068], [9.671, 2.266, 15.297], [2.526, 10.063, 12.84], [2.073, 2.758, 8.641], [1.479, 9.938, 16.901], [3.251, 9.126, 22.696], [3.24, 5.835, 17.075], [5.03, 7.724, 20.92], [1.498, 8.012, 22.981], [1.364, 7.863, 20.883], [1.074, 0.02, 20.448], [1.43, 2.735, 20.819], [4.299, 0.153, 16.712], [4.672, 6.185, 18.948], [4.91, 3.251, 20.794], [5.095, 5.37, 16.296], [3.153, 0.252, 20.54], [3.206, 7.122, 20.15], [3.256, 1.607, 19.089], [10.249, 0.099, 24.084], [8.498, 4.197, 24.51], [4.997, 4.196, 24.518], [3.356, 9.164, 19.362], [8.5, 1.391, 24.459], [1.501, 9.451, 24.508], [2.344, 7.176, 18.206], [6.86, 8.873, 19.017], [9.86, 8.449, 18.471], [10.248, 9.127, 22.695], [8.497, 9.449, 24.51], [4.998, 6.64, 24.46], [3.25, 5.346, 24.086], [10.246, 1.35, 22.499], [3.251, 0.096, 24.087], [1.496, 6.641, 24.453], [5.172, 2.744, 15.933], [1.495, 1.392, 24.456], [10.223, 1.569, 20.292], [10.201, 8.912, 20.291], [8.915, 0.014, 20.565], [6.749, 0.097, 24.086], [3.251, 3.877, 22.695], [8.497, 2.761, 22.984], [8.618, 7.76, 20.879], [6.745, 3.878, 22.697], [3.25, 1.35, 22.504], [4.999, 9.448, 24.513], [1.564, 6.111, 13.698], [6.743, 6.6, 22.504], [6.796, 8.92, 15.86], [6.746, 9.128, 22.694], [10.209, 4.868, 18.254], [10.248, 6.599, 22.5], [8.497, 8.012, 22.984], [6.747, 5.346, 24.088], [0.207, 0.957, 16.629], [2.207, 5.328, 20.261], [6.831, 10.296, 20.429], [6.449, 3.753, 18.055], [6.443, 3.94, 13.674], [1.501, 4.199, 24.51], [3.25, 6.6, 22.502], [5.002, 1.391, 24.462], [7.271, 4.156, 15.526], [8.5, 6.638, 24.454], [3.083, 3.628, 19.976], [6.488, 6.853, 19.658], [10.25, 3.875, 22.695], [4.999, 8.01, 22.985], [1.5, 2.761, 22.983], [10.25, 5.347, 24.083], [6.832, 1.376, 19.346], [3.547, 1.993, 17.082], [4.997, 0.019, 21.047], [4.998, 2.76, 22.987], [6.747, 1.352, 22.502], [1.878, 2.034, 16.194], [3.359, 7.051, 13.044], [9.531, 8.779, 14.492], [3.76, 7.619, 16.076], [9.349, 9.983, 16.145], [9.11, 7.285, 15.733], [9.516, 2.621, 12.633], [4.027, 8.704, 11.176], [7.876, 4.66, 12.651], [9.918, 5.385, 20.346], [9.632, 4.979, 16.259], [5.494, 7.322, 14.608], [6.789, 3.288, 19.962], [10.191, 1.676, 18.341], [6.279, 0.425, 15.116], [5.313, 5.38, 13.485], [7.478, 6.61, 17.87], [8.182, 8.36, 17.344], [8.72, 2.916, 20.817], [3.09, 9.048, 17.341], [1.833, 5.53, 15.574], [3.282, 3.925, 17.963]]}, "structure_after_r2SCAN": {"cell_angstrom": [10.5, 10.5, 30.0], "elements": "O Si O Si O O O Si O O Si Si O O Si Si O Si O Si O O O O O O Si O O Si Si O Si O O O O O O O O O Si O Si Si Si Si O O O O O O O O Si Si O O O O Si Si O O Si O O O O Si O O Hf O Hf O O O O O O O Hf Hf O Hf O O O O O O O O O O O Hf O Hf O O O Hf Hf O Hf O Hf O O O O Hf O O O O O Hf Hf Hf O Hf O Hf O O O O O Hf Hf O Hf Hf Hf O Hf O Hf O O O Zr O O O O O O La La La Zr O La O O Zr O Zr O O", "tags": "1001101011100111000101100011100111001000000110010111100010001011001111101211211111111112221221112222222121112221222121212221111122212112222111221111111111111111111111", "positions_angstrom": [[7.251, 5.385, 19.887], [8.084, 5.656, 6.91], [2.458, 1.23, 8.107], [1.405, 0.692, 12.507], [4.194, 6.351, 10.271], [4.621, 7.228, 5.815], [2.378, 3.015, 10.16], [8.967, 0.831, 7.495], [5.04, 9.692, 13.483], [6.612, 8.622, 11.039], [2.689, 3.374, 11.72], [7.81, 8.662, 7.112], [7.625, 8.585, 8.745], [8.375, 6.766, 10.84], [3.399, 7.188, 11.478], [6.247, 8.882, 9.544], [8.011, 5.58, 8.539], [2.859, 3.557, 6.077], [8.404, 7.239, 6.583], [9.328, 4.135, 12.188], [5.014, 1.647, 7.553], [8.076, 8.162, 13.07], [0.251, 0.552, 13.658], [6.356, 9.006, 6.48], [0.539, 3.223, 8.275], [4.599, 8.04, 8.279], [5.275, 1.983, 11.508], [9.524, 4.449, 10.58], [0.474, 7.938, 13.57], [5.016, 5.669, 6.229], [3.93, 6.607, 8.705], [6.181, 2.041, 12.816], [1.219, 7.385, 9.529], [2.193, 4.765, 12.217], [9.648, 1.973, 6.546], [4.716, 5.544, 7.807], [0.74, 0.476, 11.035], [10.43, 6.488, 9.263], [6.643, 5.344, 6.145], [5.637, 10.237, 9.068], [2.336, 6.854, 8.463], [2.965, 3.714, 7.689], [6.07, 1.26, 8.7], [8.273, 0.362, 13.491], [4.013, 9.885, 12.292], [10.417, 3.417, 6.756], [4.815, 8.59, 6.749], [8.174, 8.208, 11.504], [9.85, 0.458, 8.789], [9.245, 9.263, 10.837], [10.169, 5.074, 13.197], [2.101, 2.139, 12.583], [1.815, 7.146, 11.005], [3.967, 4.629, 5.482], [7.546, 1.38, 8.053], [0.984, 8.976, 9.354], [5.788, 4.224, 16.243], [3.644, 0.997, 6.964], [3.87, 9.921, 6.534], [9.304, 4.615, 6.526], [4.35, 3.32, 11.796], [1.226, 3.705, 5.774], [9.072, 5.776, 9.797], [9.36, 1.527, 13.612], [8.76, 9.914, 6.707], [3.258, 1.998, 5.718], [10.426, 10.042, 10.014], [4.356, 0.681, 11.368], [6.001, 2.139, 10.043], [9.36, 2.317, 15.023], [2.494, 10.058, 12.81], [2.073, 2.758, 8.641], [1.206, 9.977, 16.333], [3.023, 9.31, 22.407], [3.057, 6.033, 16.853], [4.794, 7.911, 20.621], [1.271, 8.196, 22.692], [1.154, 8.05, 20.6], [0.856, 0.213, 20.212], [1.187, 2.951, 20.523], [4.085, 0.349, 16.452], [4.454, 6.415, 18.596], [4.694, 3.442, 20.489], [4.832, 5.475, 15.885], [2.933, 0.424, 20.242], [2.971, 7.332, 19.845], [3.02, 1.785, 18.787], [10.022, 0.283, 23.795], [8.27, 4.38, 24.221], [4.769, 4.38, 24.229], [3.108, 9.372, 19.034], [8.273, 1.574, 24.17], [1.274, 9.634, 24.219], [2.098, 7.385, 17.907], [6.662, 9.071, 18.777], [9.732, 8.638, 18.237], [10.021, 9.31, 22.406], [8.27, 9.632, 24.221], [4.771, 6.823, 24.172], [3.023, 5.53, 23.797], [10.018, 1.533, 22.211], [3.023, 0.279, 23.798], [1.268, 6.824, 24.164], [4.999, 2.908, 15.576], [1.267, 1.576, 24.168], [10.006, 1.757, 20.024], [9.989, 9.111, 20.062], [8.691, 0.208, 20.298], [6.522, 0.281, 23.798], [3.024, 4.06, 22.406], [8.27, 2.945, 22.695], [8.384, 7.936, 20.585], [6.517, 4.061, 22.408], [3.023, 1.533, 22.215], [4.772, 9.631, 24.225], [1.39, 6.191, 13.53], [6.516, 6.784, 22.216], [6.616, 9.084, 15.729], [6.519, 9.312, 22.405], [9.943, 4.935, 18.005], [10.021, 6.782, 22.211], [8.27, 8.196, 22.695], [6.52, 5.529, 23.799], [0.019, 1.094, 16.337], [2.025, 5.519, 19.911], [6.607, 10.507, 20.178], [6.227, 3.917, 17.726], [6.135, 4.124, 13.376], [1.274, 4.382, 24.221], [3.022, 6.783, 22.214], [4.775, 1.574, 24.174], [7.047, 4.416, 15.19], [8.273, 6.821, 24.165], [2.859, 3.794, 19.683], [6.261, 7.051, 19.391], [10.022, 4.058, 22.406], [4.771, 8.193, 22.696], [1.273, 2.944, 22.694], [10.022, 5.53, 23.794], [6.6, 1.565, 19.058], [3.365, 2.194, 16.788], [4.77, 0.206, 20.78], [4.77, 2.943, 22.698], [6.52, 1.535, 22.214], [1.681, 2.195, 15.934], [3.274, 7.033, 13.054], [9.465, 8.936, 14.359], [3.614, 7.786, 15.855], [9.027, 10.196, 15.976], [9.01, 7.476, 15.604], [9.622, 2.538, 12.37], [4.013, 8.679, 11.168], [7.77, 4.336, 12.444], [9.692, 5.555, 20.083], [9.421, 5.154, 16.006], [5.487, 7.461, 14.501], [6.573, 3.48, 19.667], [10.046, 1.753, 18.07], [6.287, 0.608, 15.01], [5.573, 5.826, 12.887], [7.243, 6.803, 17.597], [8.024, 8.56, 17.186], [8.49, 3.106, 20.52], [2.845, 9.233, 16.999], [1.584, 5.677, 15.401], [3.118, 4.102, 17.678]]}, "run_times": ["melt and quench of 2 cells with the learned potential PET-MAD, 64 runs (166 atoms): 2,901 to 5,282 s each on 4 vCPUs (AMD EPYC, Intel Xeon).", "r²SCAN relaxation, 128 runs (166 atoms): 140 to 1,942 s each on 16 vCPUs (AMD EPYC, Intel Xeon).", "HSE06 single point, 4 runs (166 atoms): 425 to 568 s each on 16 vCPUs (AMD EPYC)."]}